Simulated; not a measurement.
{"formula": "BaEr2ZnO5", "space_group": "Pnma", "property": "the electronic and static permittivities, Born charges and optical vibrations at Γ", "method": {"name": "the dielectric response, starting from the crystal as relaxed in BLYP", "program": "our DFT code", "run_in": "BLYP", "as_run": ["Our DFT code calculated the response to a field and the vibrations at Γ by perturbation theory in BLYP, for the relaxed crystal."], "by_quantity": ["birefringence: BLYP, of the electrons alone, at long wavelengths; in size", "refractive index: BLYP, of the electrons alone, at long wavelengths"], "in_general": "Perturbation theory gives the electronic permittivity and, except in most magnets, the Born charges. Where it can't take the ground state's functional, another stands in. Harmonic vibrations give the ions' part. Against measurements, r²SCAN's electronic permittivity was typically 5% off (HSE06's 2%), at worst 31% high or 66% low, and the top frequency 3%. Across 120 crystals, r²SCAN's static permittivity was typically 4% off below 20, and 21% above. Our DFT code gives the electrons' response and force constants. A repeat uses VASP. Our own scripts take slopes where runs give only forces or Berry phases, impose symmetry and sum rules, find the modes, and apply Gonze and Lee's formulas.", "caveats": ["Our PAW files hold the 4f electrons of Er in the core, as those of a trivalent ion, so its 4f moments and levels are left out unless a method treats that shell by name."]}, "notes": ["Our DFT code calculated the response to a field and the vibrations at Γ by perturbation theory in BLYP, for the relaxed crystal."], "structure": {"cell": {"a": 12.467, "b": 5.773, "c": 7.184}, "sites": [["Ba", "4c", 0.103, 0.25, 0.0782], ["Er", "4c", 0.2083, 0.25, 0.6169], ["Er", "4c", 0.4258, 0.25, 0.8986], ["Zn", "4c", 0.3517, 0.25, 0.3082], ["O", "4c", 0.3999, 0.25, 0.5754], ["O", "8d", 0.0671, 0.5004, 0.6593], ["O", "8d", 0.2246, -0.0002, 0.3575]], "relaxed_in": "BLYP", "starting_structure": "a measured one from the Crystallography Open Database"}, "values": {"electronic_permittivity": 4.38, "static_permittivity": 24.5, "refractive_index": 2.094, "birefringence": 0.021, "lowest_optical_vibration_at_Γ_in_cm⁻¹": 43, "highest_vibration_at_Γ_without_the_longitudinal_shift_in_cm⁻¹": 566, "highest_vibration_at_Γ_with_the_longitudinal_shift_in_cm⁻¹": 566}, "notes_on_the_results": {"notes": ["Electronic permittivity ε∞, with the ions held: 4.41 along a, 4.41 along b and 4.33 along c, with a mean of 4.38. Well below the gap and above the vibrations, the mean gives a refractive index of 2.094, and the birefringence is 0.021.", "Born charges in e, as means over directions, with their range over an element's sites: Ba +2.77, Er +3.65 to +3.82, Zn +2.11, O −2.50 to −2.44.", "Static permittivity, with the ions free and the cell held: 22.9 along a, 27.7 along b and 22.9 along c, with a mean of 24.5. Of the 20.1 that the ions add to the mean, 2.78 comes from the vibration at 183 cm⁻¹ (kinetic energy 78% O and 22% Zn), 2.54 from that at 244 cm⁻¹ (73% O, 15% Er and 11% Zn) and 1.82 from that at 87 cm⁻¹ (43% Ba, 39% O and 18% Er). The lowest vibration that adds 0.1 or more is at 60 cm⁻¹ (63% Ba and 31% Er), and adds 0.44. The polar vibrations' mean frequency, weighted by what each adds and taken over inverse squares, is 136 cm⁻¹.", "Optical vibrations at Γ, without the longitudinal shift, run from 43 to 566 cm⁻¹, and number 105. The lowest one's kinetic energy is 52% Er, 23% O and 17% Ba, and the highest one's 99% O. With the field that a long polar wave brings, the polar vibrations reach 565 cm⁻¹ at most, so the highest frequency is still the 566 of one that isn't polar."]}, "run_times": {"this_calculation": ["Our DFT code, BLYP DFPT Γ-point phonons, permittivity and Born charges with their ground state (36 atoms, 16 k-points, 72-point k-mesh for the field's response in a reduced basis): 12 min on 16 vCPUs (AMD EPYC)."]}}